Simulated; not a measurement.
{"formula": "Sn3Te2S", "space_group": "Immm", "property": "surface energy and work function", "of": {"face": "(0 1 1)", "termination": "half a plane of Sn, with Te at 0.97 Å, Sn at 1.96 Å and S at 2.80 Å beneath it as cut"}, "method": {"name": "r²SCAN+rVV10 on a slab", "program": "dft", "known_error": "In our r²SCAN tests, work functions were 0.2 eV too low on average and up to 0.7 (37 faces of 16 crystals), and five elements' mean surface energies within 21% of measurement; compounds' are untested."}, "notes": ["The surface stress is rough: in our test on one face of a metal, it went from 0.8 to 1.9 N/m with the mesh and the thickness.", "The cut leaves half of one plane on each side, and a face that ends in a whole plane can have very different values.", "The cut breaks 12.8 Sn–Te (3.11 to 3.13 Å) and 3.2 Sn–S (3.10 Å) bonds per nm², for the two new faces together.", "The slab is bare and stoichiometric. A learned potential (PET-OMat) chose its cut and starting positions, from which r²SCAN+rVV10 relaxed it, with its middle held. A reconstruction may have been missed, and no other thickness was tried.", "The values leave out spin–orbit coupling.", "The remaining notes are on the crystal's structure and ground state.", "The ground state's two gaps alone don't show whether spin–orbit coupling has inverted the bands."], "caution": "Some of these results are doubtful; see the notes after them.", "structure": {"cell": {"a": 4.342, "b": 6.194, "c": 13.003}, "sites": [["Sn", "2a", 0, 0, 0], ["Sn", "4i", 0, 0, 0.3506], ["Te", "4j", 0.5, 0, 0.1737], ["S", "2d", 0.5, 0, 0.5]], "relaxed_in": "r²SCAN+rVV10", "starting_structure": "a calculated one from the Alexandria database", "slab": {"atoms": 36, "thickness_A": 16.8, "surface_cell": {"a": 4.34, "b": 14.4, "gamma": 90.0}}}, "values": {"surface_energy_J_per_m2": 0.27, "work_function_eV": null, "tensile_surface_stress_averaged_over_directions_N_per_m": 0.7, "outer_atoms_move_out_from_slab_middle_A": {"Sn": -0.58}}, "ground_state": {"method": "r²SCAN+rVV10", "program": "dft", "energy_above_hull_meV_per_atom": 71, "magnetic_order": "none"}, "notes_on_the_results": {"notes": ["The crystal has next to no gap, but the slab has one of 0.29 eV, and its Fermi level is taken at the middle of that. So its levels are unreliable, and aren't given as values.", "Relaxing moves Sn atoms by up to 1.0 Å, so the values are of a face that has rearranged, and may no longer end as it was cut.", "Relaxed in a learned potential, the crystal itself gains a little by distorting, which may have lowered this surface energy by up to 0.02 J/m².", "The atoms of so soft a crystal can stay where the learned potential left them, with forces under the limit, so the outer atoms' moves are unsure.", "Another cut of this face gives 0.32 J/m².", "The remaining notes are on the crystal's structure and ground state.", "The ground state's bands, in r²SCAN+rVV10, touch or overlap only slightly, and that functional can close a real gap."]}, "run_times": {"this_property": ["The learned potential PET-OMat, first guess at the structure, which DFT may not use (6 atoms): 6 s on 4 vCPUs (AMD EPYC).", "The learned potential PET-OMat, screening and relaxations of candidate slabs, 4 runs (at most 128 atoms): from 30 s (1 face) to 2.8 min (14 faces) on 16 vCPUs, summing to 5.2 min.", "r²SCAN+rVV10 relaxation in a fixed cell, 7 runs (cell with vacuum): from 34 s (12 atoms, 54 k-points, 6 steps) to 6.0 min (48 atoms, 20 k-points, 6 steps) on 16 vCPUs (Intel Xeon), summing to 15 min.", "r²SCAN+rVV10 single point, 13 runs: from 13 s (12 atoms, 117 k-points, cell with vacuum) to 3.7 min (48 atoms, 40 k-points, cell with vacuum) on 16 vCPUs, summing to 16 min.", "r²SCAN+rVV10 single point with band energies, 6 runs (cell with vacuum): from 17 s (12 atoms, 117 k-points, bands at 26 k-points) to 1.8 min (36 atoms, 52 k-points, bands at 21 k-points) on 16 vCPUs (Intel Xeon), summing to 7.7 min.", "Together these used 12 vCPU-hours.", "These runs were for 7 cuts of its faces together."]}}